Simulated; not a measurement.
{"formula": "Rb4Y3ScS8", "space_group": "R-3m", "property": "electric field gradients and quadrupole couplings", "method": {"name": "r²SCAN+rVV10", "program": "dft", "known_error": "In our tests on 74 crystals, 83 quadrupole couplings of various elements lay typically 10% from the measured ones, and within 25% four times in five, though small ones can be far off."}, "notes": ["The gradients are for atoms at rest. Vzz is the tensor's principal value of largest size. A coupling is the size of eQVzz/h, for the isotope's tabulated quadrupole moment Q (Stone, IAEA, INDC(NDS)-0833, 2021). A site's number counts its element's sites in the structure's order.", "The remaining notes are on the crystal's structure and ground state.", "The gap in r²SCAN+rVV10 is typically 20 to 30% too narrow, by our tests."], "structure": {"cell": {"a": 7.988, "c": 22.795}, "sites": [["Rb", "3a", 0, 0, 0], ["Rb", "9e", 0.5, 0, 0], ["Y", "9d", 0.5, 0, 0.5], ["Sc", "3b", 0, 0, 0.5], ["S", "6c", 0, 0, 0.2318], ["S", "18h", 0.1611, 0.8389, 0.5634]], "relaxed_in": "r²SCAN+rVV10", "starting_structure": "a calculated one from the Alexandria database"}, "values": {"sites": {"Rb1": {"Vzz_1e21_V_per_m2": -6.61, "asymmetry": 0.0, "isotope": "87Rb", "quadrupole_coupling_size_MHz": 21.3, "highest_NQR_line_MHz": 10.7}, "Rb2": {"Vzz_1e21_V_per_m2": -7.75, "asymmetry": 0.11, "isotope": "87Rb", "quadrupole_coupling_size_MHz": 25.0, "highest_NQR_line_MHz": 12.5}, "Y": {"Vzz_1e21_V_per_m2": 2.53, "asymmetry": 0.22}, "Sc": {"Vzz_1e21_V_per_m2": 0.52, "asymmetry": 0.0, "Vzz_axis": "along c", "isotope": "45Sc", "quadrupole_coupling_size_MHz": 2.79, "highest_NQR_line_MHz": 0.598}, "S1": {"Vzz_1e21_V_per_m2": 0.3, "asymmetry": 0.0, "isotope": "33S", "quadrupole_coupling_size_MHz": 0.499, "highest_NQR_line_MHz": 0.249}, "S2": {"Vzz_1e21_V_per_m2": 1.82, "asymmetry": 0.03, "isotope": "33S", "quadrupole_coupling_size_MHz": 3.05, "highest_NQR_line_MHz": 1.53}}}, "ground_state": {"method": "r²SCAN+rVV10", "program": "dft", "energy_above_hull_meV_per_atom": 9, "magnetic_order": "none"}, "run_times": {"this_property": ["r²SCAN+rVV10 single point with electric field gradients (16 atoms, 100 k-points): 45 s on 4 vCPUs (Intel Xeon)."]}}